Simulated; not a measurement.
{"formula": "Cd3ZnSe4", "space_group": "P-43m", "property": "point defect", "of": {"defect": "Dy on Cd's site"}, "method": {"name": "r²SCAN+rVV10 supercell at one k-point, searched from several starting structures in PBEsol, corrected for its size, and set against HSE06's band edges, with the 4f electrons of Dy held in the core, as many as Dy³⁺ has", "program": "VASP 6.6.1, with our DFT code for the band edges and the permittivity, and pydefect 0.10.1 for the correction", "known_error": "This sort of defect wasn't checked systematically, but donors' levels deeper than 0.1 eV were 0.4 eV from measured ones on average, and anion vacancies' 0.6 eV; any level at which the 4f shell of Dy gains or loses an electron is missing, and so is any charge that needs one; formation energies were 0.5 eV off for Schottky and Frenkel pairs, nearly all in halides, and a like calculation of neutral oxygen vacancies was 0.8 eV off."}, "notes": ["Charges from +1 to −1 were calculated, in a supercell of 48 atoms whose images lie 10.4 Å apart. There, at one mean-value k-point, away from Γ, VASP relaxed nine defect structures with PBEsol, and then, with r²SCAN+rVV10, the best at each charge that the defect held. A relaxation stops, often at its first step in the second functional, once it is predicted to gain under 4 meV more in the first or 8 meV in the second, and that gain is counted. One that runs out of steps may have up to 50 meV left. The size correction (after Kumagai and Oba) uses a static permittivity of 9.8.", "The 4f electrons of Dy are held in the core, so any band edge, level or trapping that they would bring is left out.", "Only the nearest neighbours are listed, so longer bonds may be left out.", "The remaining notes are on the crystal's structure and ground state.", "The gap in r²SCAN+rVV10 is typically 20 to 30% too narrow, by our tests."], "caution": "Some of these results are doubtful; see the notes after them.", "values": {"host_band_gap_eV": 1.7, "stable_charges": [1, 0], "transition_levels": [{"charges": "+1/0", "above_valence_band_eV": 1.68, "below_conduction_band_eV": 0.02, "kind": "shallow donor"}], "formation_energy_with_fermi_level_at_valence_band_top_eV": {"+1": -0.3, "0": 1.38}, "formation_energy_with_fermi_level_in_mid_gap_eV": 0.54, "growth_for_these_energies": {"favours_the_defect": "most", "chemical_potentials_from_elements_at_0_K_eV": {"Dy": -3.32, "Cd": 0.0}, "in_equilibrium_with": ["the phases into which the crystal would decompose, in its place", "elemental Cd", "solid ZnSe from the Materials Project", "solid Dy₂Se₃ from the Materials Project"]}}, "structure": {"cell": {"a": 5.984}, "sites": [["Cd", "3c", 0, 0.5, 0.5], ["Zn", "1a", 0, 0, 0], ["Se", "4e", 0.2376, 0.2376, 0.2376]], "relaxed_in": "r²SCAN+rVV10", "starting_structure": "a calculated one from the Materials Project"}, "ground_state": {"method": "r²SCAN+rVV10", "program": "our DFT code", "energy_above_hull_meV_per_atom": 9, "magnetic_order": "none"}, "notes_on_the_results": {"notes": ["Aligned by the mean electrostatic potential, HSE06's valence-band top lies 0.28 eV below r²SCAN+rVV10's, and its conduction-band bottom 0.25 eV above r²SCAN+rVV10's, whose gap is 1.16 eV with the supercell's settings. Unless it is said below, a deep level stays put while those edges move, so its depth changes by that edge's shift.", "The level (+1/0) is shallow: no deeper state of its electron was found by a search that began in PBEsol, and a hydrogen-like model with a calculated band mass of 0.12 free-electron masses binds it by roughly 0.016 eV.", "At a charge of +1, it has 4 Se at 2.71 Å, where Cd had 4 Se at 2.64 Å.", "These energies put the crystal 9 meV per atom above its competing phases of other formulas, which is within the functional's error, so it is taken as level with them, which narrows the chemical potentials' range or fixes them.", "With the Fermi level at the valence-band top, the formation energy is 4.63 eV at a charge of −1. By these runs that charge is never stable, and in a larger cell the defect may not keep it.", "With the Fermi level less than 0.30 eV above the valence-band top its energy is below zero, so it would form until it had pushed the Fermi level back."]}, "run_times": {"this_property": ["Our DFT code, r²SCAN single point, 2 runs (8 atoms): 8 s (54 k-points) and 8 s (256 k-points) on 4 vCPUs (AMD EPYC).", "Our DFT code, r²SCAN single point with band energies, 3 runs (8 atoms): from 5 s (5×5×5 k-mesh, bands at 4 k-points) to 9 s (54 k-points, bands at 19 k-points) on 4 vCPUs (AMD EPYC), summing to 21 s.", "Our DFT code, HSE06 single point (8 atoms, 5×5×5 k-mesh): 32 s on 16 vCPUs (AMD EPYC).", "Our DFT code, r²SCAN DFPT Γ-point phonons, permittivity and Born charges with their ground state (8 atoms, 108 k-points, 500-point k-mesh for the density and further k-points of its own for the field's response): 44 s on 16 vCPUs (AMD EPYC).", "pydefect, finite-size charge corrections, 8 runs: 2 to 3 s each on 4 vCPUs (AMD EPYC), summing to 18 s.", "Its runs, timed or not, include those on the perfect crystal, and any on an element, but not those behind its hull of competing phases."]}}